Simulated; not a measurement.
{"formula": "LiTh2Ir4Si3", "space_group": "P-4m2", "property": "Bader charges", "method": {"name": "r²SCAN, with Bader's analysis of the density", "program": "our DFT code", "known_error": "In our tests on over 100 crystals, our DFT code's and VASP's mean charges of an element differed by 0.01 e in the median, and by about 0.3 e at most, in perchlorates, where our DFT code's match a calculation with all the electrons."}, "notes": ["Sites are numbered by element in the order of the structure's list, and are given only where an element's atoms differ by 0.05 e or more.", "A Bader charge is not an oxidation state: in a salt it's usually smaller, and in an alloy it also counts how the atoms share the space.", "Our own script averages the atoms' charges, and gives any maximum of the density on a bond between two like atoms of a non-metal or metalloid to those atoms.", "Electrons between the atoms, as in an electride, count as an atom's unless the density has a maximum there.", "The values leave out spin–orbit coupling."], "structure": {"cell": {"a": 4.121, "c": 10.144}, "sites": [["Li", "1a", 0, 0, 0], ["Th", "2g", 0, 0.5, 0.2412], ["Ir", "1c", 0.5, 0.5, 0.5], ["Ir", "1d", 0, 0, 0.5], ["Ir", "2g", 0, 0.5, 0.861], ["Si", "1b", 0.5, 0.5, 0], ["Si", "2g", 0, 0.5, 0.6267]], "relaxed_in": "r²SCAN", "starting_structure": "a calculated one from the Alexandria database"}, "values": {"mean_charges_e": {"Li": 0.83, "Th": 1.94, "Ir": -1.75, "Si": 0.77}, "charges_of_unlike_sites_e": {"Ir1": -1.46, "Ir2": -1.52, "Ir3": -2.02, "Si1": 0.17, "Si2": 1.07}, "mean_basin_volumes_Å3": {"Li": 2.9, "Th": 20.4, "Ir": 23.4, "Si": 11.6}}, "ground_state": {"method": "r²SCAN", "program": "our DFT code", "energy_above_hull_meV_per_atom": 1, "magnetic_order": "none"}, "run_times": {"this_property": ["Our DFT code, r²SCAN single point with Bader charges (10 atoms, 576 k-points): 1.7 min on 4 vCPUs (Intel Xeon)."]}}